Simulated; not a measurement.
{"subject": "A step of wet etching: the Ge–O bond of Ge(OH)₂F–OSiH₃, attacked in water by H₂O₂, keeping its O–O bond, with 3 further water molecules", "context": "The cluster is a free molecule that stands for one site of SiGe's oxide, with no lattice to hold it. The etchant is met in peroxide baths. Clusters and etchants are crossed systematically, so this needn't be a workable etch, and one step's rate isn't a film's etch rate.", "cluster_smiles": "[OH][Ge:1]([OH])([F])[O:2][SiH3]", "etchant_smiles": "[OH:3]O", "numbered_atoms": "1 is the centre, 2 leaves it, and 3 or an atom like it attacks. Protons on N, O, S and halogens are free to move, so the names are of the starting forms.", "total_charge": 0, "method": {"search": "A learned potential (OrbMol-v2), with a correction for the solvent that we fitted to DFT, searched at random for the complexes, intermediates and saddles, with protons passing directly or by way of the other molecules. It kept only paths on which the named etchant breaks the named bond, though a water may bind the centre too, and which leave the cluster's other bonds whole. So an attack by another of the molecules, on another bond or on a capping group may be faster. Most of that search ran on a quicker network that we taught to copy the potential, which then refined the lowest. All structures are closed shells, so no path by way of radicals, or of the solid's own electrons and holes, was searched.", "structures_and_vibrations": "B3LYP-D4 in PySCF, in a C-PCM continuum of water with SMD's radii (but at least 2 Å for metals), then converged the lowest candidates, followed each saddle downhill to both its ends by relaxations in short steps, and gave the vibrations, by differences of its forces. Its basis is def2-SVP on H to F, and def2-TZVP on heavier atoms without the main groups' f functions, with diffuse functions on N, chalcogens and halogens. Every structure, vibration and energy here is from DFT or beyond. ", "energies": "Final energies are single points by PySCF, in the def2-TZVPD basis with density fitting, in SMD's continuum of water at 25 °C, with SMD18's radii for Br and I and at least 2 Å for each metal. Elements past Kr have def2's scalar-relativistic core potentials, and there is no other relativity, no spin–orbit coupling and no counterpoise correction. The second continuum is C-PCM, with 1.2 times the van der Waals radii (1.32 Å for H, and at least 2.4 Å for metals) and no surface tensions. The values in a vacuum are on the same structures. There most ions with two or more negative charges don't bind their last electrons, which only the basis holds in. CCSD(T) is a composite estimate of its basis limit in a vacuum, with ωB97M-V's solvation energy added: Hartree–Fock in quadruple zeta, MP2's correlation extrapolated from triple and quadruple zeta (both by PySCF), and Psi4's DLPNO-CCSD(T) less its local MP2 in triple zeta, with its normal cut-offs, but for a tight one on pairs and looser ones on triples. The bases are jun-cc-pV(n+d)Z for H, B to F and Al to Cl, cc-pwCVnZ for the d block, and aug-cc-pwCVnZ less its highest diffuse shell for the heavier p block, with core potentials from Cu on. The d block's outer cores and the heavier p block's d shells are correlated, and other cores are frozen. On 14 small reactions of ours, the local approximation was 0.014 eV (0.6% of their mean size) from canonical CCSD(T) on average, and at most 0.04 eV (3%), and bound every complex a little too weakly.", "charges_and_bond_orders": "Charges, Wiberg's bond orders (both in intrinsic atomic orbitals) and frontier levels are ωB97M-V's in SMD. Atoms are numbered by their lines in that point's own structure, and angles are in degrees.", "free_energies": "A free energy adds to each method's energy the zero-point and thermal terms of a rigid rotor and harmonic oscillator, with Grimme's free-rotor entropy for soft modes, at 1 mol/L. Each state is the lowest arrangement that was found for it, with no symmetry number or entropy of conformers, so values are for one bond. Changes of conformer and of hydrogen bonds, the moves of protons away from an intermediate's centre or within the reactants' and products' complexes, and a metal's uptake of water are all taken to be fast.", "barriers_and_rates": "The barrier is the largest rise in free energy along the path, from the separate reactants, their complex, or any intermediate that is reached before that rise's top. B3LYP-D4, with estimated thermal terms, judges which minima off the path are so reached. But where such a minimum seemed deep enough to raise the barrier, and its way in lay within about 30 kJ/mol of that top, ωB97M-V at 25 °C settles it for all methods. Every method's barrier is along the path that is lowest by ωB97M-V, which needn't be its own lowest. Rates are Eyring's, with no tunnelling or recrossing. The continuum is that of pure water at 25 °C at every temperature, which is a rough stand-in for a hot or concentrated bath, and its own entropy is counted in the energy. Bringing molecules together costs a gas's entropy here, so a barrier from the separate reactants probably grows too fast with temperature, by roughly 15 kJ/mol in 100 K, and these rates give no reliable activation energy."}, "known_errors": "These calculations missed their check against measurements, in every method. On 31 measured rates of molecules in water, ωB97M-V's barriers are 13 kJ/mol (17%) off on average, which is over a hundredfold in rate. It orders 49 of 53 clearly different pairs of molecules' rates rightly, but its differences are about as far off as the measured ones are large. Against 19 etch rates of Si, Ge and their compounds, each taken as one site's barrier, it's 27 kJ/mol (30%) off, and orders only 16 of 21 clear pairs rightly, so it doesn't predict selectivities. Its 22 activation energies are 30 kJ/mol (51%) too low on average. No molecule tested an oxidation, fluoride's attack on Si, or any bond of Si or Ge but Si–O, and nothing tested HfO₂, ZrO₂, a low-k film or any III–V compound but AlN. In our own tests, three new searches in place of the one, with an earlier and less thorough way of following them up, moved 102 barriers by 4 kJ/mol (6%) on average, 13 of them by over 10, and by at most 26. Converging and vibrating the structures again in a triple-zeta basis on every atom moved 21 smaller cases' barriers by 1.2 kJ/mol (1.4%) on average, and by at most 4. The forces leave out the grid's response. Adding it, on a finer grid, moved 34 structures' free energies by 0.3 kJ/mol on average (0.4% of a typical barrier), and by at most 3.", "separate_reactants": {"about": "The zero of every level is the cluster alone at 1 mol/L, and the etchant together with its waters at 1 mol/L, each in the continuum.", "cluster": {"centre": "Ge2", "centre's_charge": 1.88, "centre's_neighbours": [{"atoms": "Ge2–O5", "group": "O(Si), which leaves", "length_ang": 1.743, "bond_order": 0.77, "charge": -0.97, "hydrogen_bonds_accepted": 0}, {"atoms": "Ge2–O1", "group": "OH", "length_ang": 1.756, "bond_order": 0.81, "charge": -0.85, "hydrogen_bonds_accepted": 0, "angle_from_the_leaving_atom": 109}, {"atoms": "Ge2–O3", "group": "OH", "length_ang": 1.758, "bond_order": 0.81, "charge": -0.85, "hydrogen_bonds_accepted": 0, "angle_from_the_leaving_atom": 114}, {"atoms": "Ge2–F4", "group": "F", "length_ang": 1.76, "bond_order": 0.62, "charge": -0.57, "hydrogen_bonds_accepted": 0, "angle_from_the_leaving_atom": 105}], "highest_filled_eV": -11.279, "lowest_empty_eV": 0.424, "imaginary_modes_counted_as_real_per_cm": ["40i", "33i"]}, "etchant_with_its_waters": {"molecules": "H₂O₂ + 3 H₂O", "highest_filled_eV": -10.452}}, "mechanism": "associative: the centre takes a new group, and the bond breaks afterwards", "lowest_path_found": [{"point": "the reactants' complex", "molecules": "GeSiH₅O₃F + H₂O₂ + 3 H₂O", "free_energy_at_25_C_kJ_per_mol": {"ωB97M-V": 22.0, "PBE0-D3(BJ)": 16.3, "r²SCAN-D4": 13.7, "LC-ωPBE-D3(BJ)": 24.0, "ωB97M-V in C-PCM": 27.7}, "energy_without_thermal_terms_by_ωB97M-V_kJ_per_mol": -46.6, "centre": "Ge2", "centre's_charge": 1.85, "centre's_neighbours": [{"atoms": "Ge2–O5", "group": "O(Si), which leaves", "length_ang": 1.744, "bond_order": 0.78, "charge": -0.97, "hydrogen_bonds_accepted": 0}, {"atoms": "Ge2–O1", "group": "OH", "length_ang": 1.759, "bond_order": 0.8, "charge": -0.85, "hydrogen_bonds_accepted": 1, "angle_from_the_leaving_atom": 109}, {"atoms": "Ge2–O3", "group": "OH", "length_ang": 1.756, "bond_order": 0.81, "charge": -0.85, "hydrogen_bonds_accepted": 1, "angle_from_the_leaving_atom": 111}, {"atoms": "Ge2–F4", "group": "F", "length_ang": 1.76, "bond_order": 0.63, "charge": -0.57, "hydrogen_bonds_accepted": 0, "angle_from_the_leaving_atom": 104}]}, {"point": "saddle 1", "what": "Between the two ends of its descents, Ge2–O8 forms and H18 moves from O8 to O11.", "unstable_mode_per_cm": "471i", "that_mode_mostly_changes": ["O8–H18", "O11–H18"], "free_energy_at_25_C_kJ_per_mol": {"ωB97M-V": 33.3, "PBE0-D3(BJ)": 32.4, "r²SCAN-D4": 14.8, "LC-ωPBE-D3(BJ)": 37.6, "ωB97M-V in C-PCM": 37.0}, "energy_without_thermal_terms_by_ωB97M-V_kJ_per_mol": -28.5, "centre": "Ge2", "centre's_charge": 1.77, "centre's_neighbours": [{"atoms": "Ge2–O5", "group": "O(Si), which leaves", "length_ang": 1.794, "bond_order": 0.68, "charge": -0.97, "hydrogen_bonds_accepted": 1}, {"atoms": "Ge2–O1", "group": "OH", "length_ang": 1.786, "bond_order": 0.75, "charge": -0.85, "hydrogen_bonds_accepted": 1, "angle_from_the_leaving_atom": 118}, {"atoms": "Ge2–O3", "group": "OH", "length_ang": 1.786, "bond_order": 0.76, "charge": -0.87, "hydrogen_bonds_accepted": 0, "angle_from_the_leaving_atom": 123}, {"atoms": "Ge2–F4", "group": "F", "length_ang": 1.824, "bond_order": 0.52, "charge": -0.62, "hydrogen_bonds_accepted": 0, "angle_from_the_leaving_atom": 93}, {"atoms": "Ge2–O8", "group": "O(O)", "length_ang": 2.052, "bond_order": 0.39, "charge": -0.44, "hydrogen_bonds_accepted": 1, "angle_from_the_leaving_atom": 85}], "other_changing_bonds": [{"atoms": "O8–H18", "length_ang": 1.23, "bond_order": 0.4}, {"atoms": "O11–H18", "length_ang": 1.191, "bond_order": 0.44}]}, {"point": "intermediate 1", "what": "an adduct", "molecules": "GeSiH₆O₅F⁻ + H₃O⁺ + 2 H₂O", "free_energy_at_25_C_kJ_per_mol": {"ωB97M-V": 25.8, "PBE0-D3(BJ)": 23.9, "r²SCAN-D4": 7.4, "LC-ωPBE-D3(BJ)": 29.5, "ωB97M-V in C-PCM": 24.9}, "energy_without_thermal_terms_by_ωB97M-V_kJ_per_mol": -45.9, "centre": "Ge2", "centre's_charge": 1.76, "centre's_neighbours": [{"atoms": "Ge2–O5", "group": "O(Si), which leaves", "length_ang": 1.79, "bond_order": 0.7, "charge": -0.98, "hydrogen_bonds_accepted": 0}, {"atoms": "Ge2–O1", "group": "OH", "length_ang": 1.807, "bond_order": 0.7, "charge": -0.84, "hydrogen_bonds_accepted": 1, "angle_from_the_leaving_atom": 120}, {"atoms": "Ge2–O3", "group": "OH", "length_ang": 1.806, "bond_order": 0.71, "charge": -0.84, "hydrogen_bonds_accepted": 1, "angle_from_the_leaving_atom": 118}, {"atoms": "Ge2–F4", "group": "F", "length_ang": 1.864, "bond_order": 0.48, "charge": -0.63, "hydrogen_bonds_accepted": 0, "angle_from_the_leaving_atom": 91}, {"atoms": "Ge2–O7", "group": "O(O)", "length_ang": 1.925, "bond_order": 0.5, "charge": -0.49, "hydrogen_bonds_accepted": 1, "angle_from_the_leaving_atom": 91}]}, {"point": "saddle 2", "what": "Between the two ends of its descents, H23 moves from O11 to O5.", "unstable_mode_per_cm": "452i", "that_mode_mostly_changes": ["O11–H23", "O5–H23"], "free_energy_at_25_C_kJ_per_mol": {"ωB97M-V": 40.2, "PBE0-D3(BJ)": 39.3, "r²SCAN-D4": 22.0, "LC-ωPBE-D3(BJ)": 43.8, "ωB97M-V in C-PCM": 40.6}, "energy_without_thermal_terms_by_ωB97M-V_kJ_per_mol": -23.1, "centre": "Ge2", "centre's_charge": 1.76, "centre's_neighbours": [{"atoms": "Ge2–O5", "group": "OH(Si), which leaves", "length_ang": 1.928, "bond_order": 0.47, "charge": -0.89, "hydrogen_bonds_accepted": 0}, {"atoms": "Ge2–O1", "group": "OH", "length_ang": 1.793, "bond_order": 0.74, "charge": -0.88, "hydrogen_bonds_accepted": 0, "angle_from_the_leaving_atom": 88}, {"atoms": "Ge2–O3", "group": "OH", "length_ang": 1.792, "bond_order": 0.74, "charge": -0.86, "hydrogen_bonds_accepted": 0, "angle_from_the_leaving_atom": 88}, {"atoms": "Ge2–F4", "group": "F", "length_ang": 1.849, "bond_order": 0.5, "charge": -0.64, "hydrogen_bonds_accepted": 0, "angle_from_the_leaving_atom": 179}, {"atoms": "Ge2–O7", "group": "O(O)", "length_ang": 1.851, "bond_order": 0.64, "charge": -0.5, "hydrogen_bonds_accepted": 1, "angle_from_the_leaving_atom": 95}], "other_changing_bonds": [{"atoms": "O5–H23", "length_ang": 1.195, "bond_order": 0.42}, {"atoms": "O11–H23", "length_ang": 1.218, "bond_order": 0.41}]}, {"point": "intermediate 2", "what": "an adduct", "molecules": "GeSiH₇O₅F + 3 H₂O", "free_energy_at_25_C_kJ_per_mol": {"ωB97M-V": 38.8, "PBE0-D3(BJ)": 39.4, "r²SCAN-D4": 26.1, "LC-ωPBE-D3(BJ)": 44.5, "ωB97M-V in C-PCM": 33.7}, "energy_without_thermal_terms_by_ωB97M-V_kJ_per_mol": -29.9, "centre": "Ge2", "centre's_charge": 1.78, "centre's_neighbours": [{"atoms": "Ge2–O5", "group": "OH(Si), which leaves", "length_ang": 2.047, "bond_order": 0.36, "charge": -0.84, "hydrogen_bonds_accepted": 0}, {"atoms": "Ge2–O1", "group": "OH", "length_ang": 1.784, "bond_order": 0.76, "charge": -0.86, "hydrogen_bonds_accepted": 0, "angle_from_the_leaving_atom": 83}, {"atoms": "Ge2–O3", "group": "OH", "length_ang": 1.793, "bond_order": 0.73, "charge": -0.83, "hydrogen_bonds_accepted": 1, "angle_from_the_leaving_atom": 89}, {"atoms": "Ge2–F4", "group": "F", "length_ang": 1.811, "bond_order": 0.55, "charge": -0.61, "hydrogen_bonds_accepted": 0, "angle_from_the_leaving_atom": 179}, {"atoms": "Ge2–O8", "group": "O(O)", "length_ang": 1.826, "bond_order": 0.68, "charge": -0.53, "hydrogen_bonds_accepted": 0, "angle_from_the_leaving_atom": 83}]}, {"point": "saddle 3", "what": "Between the two ends of its descents, Ge2–O5 breaks.", "unstable_mode_per_cm": "58i", "that_mode_mostly_changes": ["Ge2–O5"], "free_energy_at_25_C_kJ_per_mol": {"ωB97M-V": 51.8, "PBE0-D3(BJ)": 49.5, "r²SCAN-D4": 41.2, "LC-ωPBE-D3(BJ)": 58.0, "ωB97M-V in C-PCM": 45.2}, "energy_without_thermal_terms_by_ωB97M-V_kJ_per_mol": -11.7, "centre": "Ge2", "centre's_charge": 1.84, "centre's_neighbours": [{"atoms": "Ge2–O5", "group": "OH(Si), which leaves", "length_ang": 2.818, "bond_order": 0.07, "charge": -0.9, "hydrogen_bonds_accepted": 1}, {"atoms": "Ge2–O1", "group": "OH", "length_ang": 1.759, "bond_order": 0.81, "charge": -0.84, "hydrogen_bonds_accepted": 0, "angle_from_the_leaving_atom": 80}, {"atoms": "Ge2–O3", "group": "OH", "length_ang": 1.764, "bond_order": 0.79, "charge": -0.82, "hydrogen_bonds_accepted": 1, "angle_from_the_leaving_atom": 68}, {"atoms": "Ge2–F4", "group": "F", "length_ang": 1.762, "bond_order": 0.63, "charge": -0.57, "hydrogen_bonds_accepted": 0, "angle_from_the_leaving_atom": 168}, {"atoms": "Ge2–O8", "group": "O(O)", "length_ang": 1.803, "bond_order": 0.71, "charge": -0.52, "hydrogen_bonds_accepted": 0, "angle_from_the_leaving_atom": 79}]}, {"point": "the products' complex", "molecules": "GeH₅O₅F + SiH₄O + 2 H₂O", "free_energy_at_25_C_kJ_per_mol": {"ωB97M-V": 34.6, "PBE0-D3(BJ)": 35.8, "r²SCAN-D4": 21.1, "LC-ωPBE-D3(BJ)": 40.3, "ωB97M-V in C-PCM": 34.6}, "energy_without_thermal_terms_by_ωB97M-V_kJ_per_mol": -31.4, "centre": "Ge2", "centre's_charge": 1.78, "centre's_neighbours": [{"atoms": "Ge2–O5", "group": "OH(Si), which leaves", "length_ang": 4.101, "bond_order": 0, "charge": -0.91, "hydrogen_bonds_accepted": 1}, {"atoms": "Ge2–O1", "group": "OH", "length_ang": 1.796, "bond_order": 0.71, "charge": -0.83, "hydrogen_bonds_accepted": 1}, {"atoms": "Ge2–O3", "group": "OH", "length_ang": 1.789, "bond_order": 0.75, "charge": -0.88, "hydrogen_bonds_accepted": 0}, {"atoms": "Ge2–F4", "group": "F", "length_ang": 1.837, "bond_order": 0.51, "charge": -0.63, "hydrogen_bonds_accepted": 0}, {"atoms": "Ge2–O7", "group": "O(O)", "length_ang": 1.841, "bond_order": 0.67, "charge": -0.52, "hydrogen_bonds_accepted": 0}, {"atoms": "Ge2–O9", "group": "OH₂", "length_ang": 1.969, "bond_order": 0.44, "charge": -0.69, "hydrogen_bonds_accepted": 0}], "imaginary_modes_counted_as_real_per_cm": ["14i"]}], "barrier": {"at_25_C_kJ_per_mol": {"ωB97M-V": 51.8, "PBE0-D3(BJ)": 49.5, "r²SCAN-D4": 43.8, "LC-ωPBE-D3(BJ)": 58.0, "ωB97M-V in C-PCM": 45.2}, "range_over_the_methods_kJ_per_mol": 14.2, "that_range_as_percent_of_ωB97M-V's_barrier": 27, "by_ωB97M-V_it_runs": "from the separate reactants to saddle 3", "its_parts_by_ωB97M-V_kJ_per_mol": {"energy_in_a_vacuum": -69.2, "the_continuum": 57.5, "zero_point_energy": 6.8, "thermal_enthalpy": -3.1, "minus_T_times_entropy": 59.9}, "the_same_rise_by_the_structures'_B3LYP-D4_kJ_per_mol": 43.9}, "rates": [{"celsius": 25, "barrier_by_ωB97M-V_kJ_per_mol": 51.8, "log10_of_the_rate_per_second_with_1_mol_per_L_of_etchant": {"ωB97M-V": 3.7, "PBE0-D3(BJ)": 4.1, "r²SCAN-D4": 5.1, "LC-ωPBE-D3(BJ)": 2.6, "ωB97M-V in C-PCM": 4.9}, "log10_of_the_dilute_rate_constant_from_the_separate_reactants_by_ωB97M-V_L_per_mol_s": 3.7}, {"celsius": 80, "barrier_by_ωB97M-V_kJ_per_mol": 63.1, "log10_of_the_rate_per_second_with_1_mol_per_L_of_etchant": {"ωB97M-V": 3.5, "PBE0-D3(BJ)": 3.9, "r²SCAN-D4": 5.1, "LC-ωPBE-D3(BJ)": 2.6, "ωB97M-V in C-PCM": 4.5}}], "other_minima": [{"point": "intermediate 3", "what": "an adduct", "molecules": "GeSiH₇O₄F + H₂O₂ + 2 H₂O", "free_energy_at_25_C_kJ_per_mol": {"ωB97M-V": 7.6, "PBE0-D3(BJ)": 8.9, "r²SCAN-D4": -2.6, "LC-ωPBE-D3(BJ)": 11.1, "ωB97M-V in C-PCM": 9.6}, "energy_without_thermal_terms_by_ωB97M-V_kJ_per_mol": -63.9, "centre": "Ge2", "centre's_charge": 1.78, "centre's_neighbours": [{"atoms": "Ge2–O5", "group": "O(Si), which leaves", "length_ang": 1.798, "bond_order": 0.67, "charge": -0.97, "hydrogen_bonds_accepted": 1}, {"atoms": "Ge2–O1", "group": "OH₂", "length_ang": 1.976, "bond_order": 0.43, "charge": -0.69, "hydrogen_bonds_accepted": 0, "angle_from_the_leaving_atom": 91}, {"atoms": "Ge2–O3", "group": "OH", "length_ang": 1.796, "bond_order": 0.72, "charge": -0.83, "hydrogen_bonds_accepted": 1, "angle_from_the_leaving_atom": 117}, {"atoms": "Ge2–F4", "group": "F", "length_ang": 1.847, "bond_order": 0.5, "charge": -0.62, "hydrogen_bonds_accepted": 0, "angle_from_the_leaving_atom": 92}, {"atoms": "Ge2–O9", "group": "OH", "length_ang": 1.785, "bond_order": 0.76, "charge": -0.87, "hydrogen_bonds_accepted": 0, "angle_from_the_leaving_atom": 118}]}], "net_reaction": {"about": "That bond's reaction with the neutral reagent, between separate molecules in the continuum with no explicit water, each at 1 mol/L but for water, which is pure. Against eight measured equilibria, ωB97M-V's net reactions are 28 kJ/mol (109%) too favourable for the four in which HF replaces a borate's OH, and 6 (47%) off on average for the rest.", "smiles": "OO + [OH][Ge]([OH])([F])[O][SiH3] >> O[O][Ge]([OH])([OH])[F] + O[SiH3]", "free_energy_at_25_C_kJ_per_mol": {"ωB97M-V": 23.1, "PBE0-D3(BJ)": 23.7, "r²SCAN-D4": 18.2, "LC-ωPBE-D3(BJ)": 27.3, "CCSD(T)": 23.1, "ωB97M-V in C-PCM": 23.7}, "energy_without_thermal_terms_by_ωB97M-V_kJ_per_mol": 24.2}, "other_saddles_or_held_points": {"about": "These are the structures' own B3LYP-D4 energies, with no thermal terms, above the reactants' complex. None is on the paths above.", "list": [{"between": ["the reactants' complex", "intermediate 3"], "is_a_saddle": true, "energy_kJ_per_mol": 18.2, "changing_bonds_ang": ["Ge–O 2.92"]}, {"between": ["intermediate 3", "an adduct"], "is_a_saddle": true, "energy_kJ_per_mol": 28.9, "changing_bonds_ang": ["Ge–O 2.54"]}, {"between": ["an adduct", "an adduct"], "is_a_saddle": true, "energy_kJ_per_mol": 44.5, "changing_bonds_ang": ["O–H 1.54", "O–H 1.53", "O–H 1.03", "O–H 1.22", "O–H 1.20", "O–H 1.03"]}, {"between": ["an adduct", "an adduct"], "is_a_saddle": true, "energy_kJ_per_mol": 45.4, "changing_bonds_ang": ["O–H 1.21", "O–H 1.20"]}, {"between": ["the products' complex", "an adduct"], "is_a_saddle": true, "energy_kJ_per_mol": 46.7, "changing_bonds_ang": ["Ge–O 2.81"]}, {"between": ["intermediate 1", "an adduct"], "is_a_saddle": true, "energy_kJ_per_mol": 48.1, "changing_bonds_ang": ["Ge–O 2.91"]}, {"between": ["the products' complex", "intermediate 1"], "is_a_saddle": true, "energy_kJ_per_mol": 55.0, "changing_bonds_ang": ["Ge–O 2.77"]}]}, "starts_in_the_search": 9501, "series": ["Ge–OSiH₃, with OH or F on the centre, in which what changes is the number of F groups on the centre", "Ge(OH)₂F–OSiH₃ with each etchant"], "structures_ang": {"the separate cluster": ["O -0.633 0.822 -1.717", "Ge 0.634 -0.098 -0.923", "O 2.183 0.728 -1.031", "F 0.801 -1.667 -1.704", "O 0.139 -0.452 0.711", "Si -1.137 -0.211 1.744", "H -0.406 1.087 -2.625", "H 2.908 0.235 -0.610", "H -2.384 -0.746 1.149", "H -0.810 -0.936 2.991", "H -1.296 1.237 2.016"], "the reactants' complex": ["O 1.356 -0.736 0.722", "Ge 1.430 -0.009 -0.878", "O 0.450 1.428 -1.129", "F 3.106 0.409 -1.212", "O 1.058 -1.228 -2.068", "Si -0.219 -2.017 -2.769", "O -2.369 0.775 0.465", "O -2.283 0.730 -0.973", "O -1.290 -1.563 1.175", "O -0.274 2.549 1.136", "O 1.485 1.053 2.735", "H 1.456 -0.080 1.466", "H 0.295 1.942 -0.273", "H -1.046 -1.061 -3.542", "H -1.051 -2.665 -1.727", "H 0.358 -3.039 -3.670", "H -1.089 2.002 1.081", "H -1.352 1.006 -1.147", "H -2.013 -0.123 0.738", "H 2.351 1.456 2.908", "H 0.292 2.093 1.796", "H -1.501 -2.256 0.530", "H 1.186 0.712 3.593", "H -0.334 -1.377 1.041"], "saddle 1": ["O -0.491 1.126 -0.603", "Ge 1.041 0.211 -0.686", "O 2.488 0.864 0.132", "F 1.531 1.027 -2.242", "O 1.004 -1.418 -1.436", "Si 1.305 -1.932 -2.982", "O -0.054 -2.035 0.892", "O 0.683 -0.802 1.063", "O -0.154 2.831 1.639", "O -2.687 0.038 0.798", "O -0.731 0.424 2.595", "H -1.212 0.661 -0.122", "H 2.596 0.485 1.019", "H 0.377 -1.298 -3.948", "H 2.704 -1.641 -3.375", "H 1.087 -3.398 -2.977", "H 0.215 -2.270 -0.027", "H -0.003 -0.182 1.873", "H -0.281 2.464 0.736", "H -0.842 3.507 1.742", "H -3.507 0.554 0.741", "H -2.948 -0.882 0.627", "H -0.518 1.386 2.395", "H -1.604 0.280 2.144"], "intermediate 1": ["O 0.402 -1.774 0.030", "Ge 0.893 -0.040 -0.104", "O -0.015 1.141 -1.127", "F 2.008 -0.455 -1.539", "O 2.276 0.575 0.851", "Si 3.855 0.827 0.442", "O -0.305 0.256 1.373", "O -0.302 1.644 1.766", "O -2.192 -2.620 0.054", "O -2.743 -0.253 0.863", "O -2.725 1.311 -1.162", "H 0.913 -2.301 -0.606", "H 0.401 1.207 -2.001", "H 4.559 -0.446 0.149", "H 3.982 1.735 -0.724", "H 4.491 1.465 1.620", "H -1.772 -0.040 1.149", "H 0.327 1.645 2.509", "H -3.067 0.930 -1.986", "H -2.478 -2.823 -0.851", "H -1.737 1.283 -1.244", "H -2.670 -1.217 0.518", "H -2.871 0.345 0.036", "H -1.229 -2.396 -0.016"], "saddle 2": ["O 0.210 -2.197 -0.172", "Ge -1.157 -1.081 0.146", "O -2.743 -1.222 -0.677", "F -1.712 -2.074 1.604", "O -0.558 -0.034 -1.357", "Si -1.491 0.899 -2.392", "O -0.918 0.271 1.387", "O -0.671 1.594 0.878", "O 2.096 1.390 0.938", "O 1.352 -0.223 2.963", "O 1.831 0.289 -1.408", "H 0.220 -2.897 0.500", "H -3.389 -1.669 -0.107", "H -0.550 1.855 -3.021", "H -2.105 0.045 -3.432", "H -2.536 1.628 -1.645", "H 0.470 -0.157 2.534", "H 0.318 1.636 0.851", "H 2.729 2.093 1.150", "H 2.055 0.691 -0.511", "H 1.596 -1.158 2.891", "H 2.048 0.788 1.726", "H 0.627 0.107 -1.396", "H 2.277 -0.574 -1.449"], "intermediate 2": ["O 0.154 -2.523 -1.730", "Ge -0.023 -1.525 -0.261", "O 1.419 -0.908 0.606", "F -0.189 -2.919 0.882", "O 0.134 0.029 -1.584", "Si 0.475 0.010 -3.237", "O -2.088 -0.907 1.430", "O -1.660 -0.781 0.056", "O -0.262 2.213 -0.379", "O -0.999 1.457 2.135", "O 1.132 0.162 3.140", "H 0.135 -3.469 -1.515", "H 1.825 -0.168 0.124", "H 1.770 -0.664 -3.461", "H -0.614 -0.665 -3.971", "H 0.556 1.435 -3.630", "H -0.196 1.105 2.606", "H -0.990 2.720 -0.772", "H -0.558 1.994 0.544", "H 1.305 -0.279 2.275", "H -1.416 2.092 2.737", "H -0.047 0.947 -1.118", "H 1.937 0.667 3.333", "H -1.801 -0.024 1.791"], "saddle 3": ["O 0.055 -2.699 -1.518", "Ge -0.117 -1.929 0.053", "O 1.389 -1.191 0.602", "F -0.343 -3.189 1.263", "O 0.627 0.294 -1.512", "Si 0.720 0.120 -3.157", "O -2.104 -0.832 1.472", "O -1.637 -0.962 0.106", "O -0.532 2.392 -0.410", "O -0.932 1.463 2.133", "O 1.334 0.290 2.977", "H -0.787 -3.047 -1.859", "H 1.580 -0.482 -0.051", "H 1.811 -0.838 -3.440", "H -0.554 -0.389 -3.723", "H 1.025 1.430 -3.787", "H -0.076 1.135 2.522", "H -1.405 2.569 -0.793", "H -0.709 2.121 0.524", "H 1.436 -0.278 2.181", "H -1.346 2.022 2.808", "H 0.163 1.098 -1.127", "H 2.131 0.842 2.997", "H -1.729 0.059 1.739"], "the products' complex": ["O -0.808 -1.674 -0.011", "Ge -1.745 -0.165 -0.274", "O -2.451 0.744 1.096", "F -3.305 -1.074 -0.611", "O 1.734 -2.147 0.607", "Si 2.170 -2.159 2.207", "O -1.933 0.513 -1.976", "O -0.785 1.145 -2.571", "O -0.086 0.823 0.113", "O 2.132 0.055 -0.974", "O -0.605 3.287 -0.785", "H -1.363 -2.459 -0.150", "H -3.389 0.517 1.194", "H 1.830 -0.871 2.862", "H 1.488 -3.259 2.934", "H 3.636 -2.366 2.237", "H 0.771 -2.007 0.395", "H -0.781 2.039 -2.158", "H -1.396 3.726 -0.433", "H 0.761 0.529 -0.373", "H 2.049 -0.167 -1.914", "H 2.195 -0.809 -0.503", "H 0.071 3.980 -0.853", "H -0.192 1.798 -0.057"], "intermediate 3": ["O -1.026 -1.241 0.517", "Ge 0.877 -1.214 -0.015", "O 0.306 -1.799 -1.615", "F 2.647 -1.279 -0.536", "O 0.944 0.564 0.243", "Si 2.289 1.526 0.434", "O -1.886 -0.612 -2.707", "O -2.505 -0.224 -1.463", "O 1.153 -2.277 1.393", "O -1.472 0.189 2.657", "O -1.263 1.983 -0.737", "H -1.222 -0.700 1.348", "H 1.056 -1.913 -2.221", "H 3.014 1.702 -0.846", "H 3.201 0.964 1.456", "H 1.776 2.840 0.888", "H -1.056 -1.064 -2.399", "H -2.123 0.690 -1.293", "H 2.097 -2.490 1.466", "H -0.481 1.507 -0.376", "H -2.369 0.093 3.016", "H -1.394 1.131 2.435", "H -1.649 -0.916 -0.195", "H -0.913 2.540 -1.450"]}, "run_times": ["search by a learned potential (OrbMol-v2) plus a model of solvation (24 atoms): 1,018 s on 32 vCPUs (Intel Xeon).", "convergence of saddles, with the descents to their ends, by B3LYP-D4 in C-PCM water, in PySCF, 10 runs (24 atoms): 393 to 919 s each on 8 vCPUs (AMD EPYC, Intel Xeon).", "relaxation of the lowest candidates by B3LYP-D4 in C-PCM water, in PySCF, 5 runs (24 atoms): 314 to 486 s each on 8 vCPUs (AMD EPYC, Intel Xeon).", "vibrations by B3LYP-D4 in C-PCM water, in PySCF, 8 runs (24 atoms): 577 to 831 s each on 16 vCPUs (AMD EPYC, Intel Xeon).", "def2-TZVPD single points in PySCF, in four functionals in SMD water, and in ωB97M-V also in C-PCM and a vacuum, 17 runs (4 to 24 atoms): 22 to 1,216 s each on 4 vCPUs (AMD EPYC, Intel Xeon).", "search by a learned potential (OrbMol-v2) plus a model of solvation, 2 runs (11 to 13 atoms): 71 to 121 s each on 16 vCPUs (AMD EPYC).", "relaxation of the lowest candidates by B3LYP-D4 in C-PCM water, in PySCF, 5 runs (4 to 13 atoms): 17 to 158 s each on 4 vCPUs (AMD EPYC).", "vibrations by B3LYP-D4 in C-PCM water, in PySCF, 5 runs (4 to 13 atoms): 13 to 219 s each on 4 vCPUs (AMD EPYC, Intel Xeon).", "search by a learned potential (OrbMol-v2) plus a model of solvation, 3 runs (4 to 9 atoms): 18 to 188 s each on 4 vCPUs (AMD EPYC)."]}